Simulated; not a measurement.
{"formula": "MgNiSi", "space_group": "P4/nmm", "property": "electric field gradients and quadrupole couplings", "method": {"name": "r²SCAN", "program": "our DFT code", "known_error": "In our tests on 74 crystals, 83 quadrupole couplings of various elements lay typically 10% from the measured ones, and within 25% four times in five, though small ones can be far off."}, "notes": ["The gradients are for atoms at rest. Vzz is the tensor's principal value of largest size. A coupling is the size of eQVzz/h, for the isotope's tabulated quadrupole moment Q (Stone, IAEA, INDC(NDS)-0833, 2021).", "The gradient at Ni is less sure than the known error says. In our repeats of gradients over 0.3 × 10²¹ V/m² that passed our other checks, our DFT code's and VASP's sizes differed by over a quarter at 17 of 48 sites of Ni and 12 of 44 of Ir, against 4% of all others."], "caution": "Some of these results are doubtful; see the notes after them.", "values": {"sites": {"Mg": {"Vzz_1e21_V_per_m2": -0.92, "asymmetry": 0.0, "Vzz_axis": "along c (towards a neighbouring Si)", "isotope": "25Mg", "quadrupole_coupling_size_MHz": 4.42, "highest_NQR_line_MHz": 1.33}, "Ni": {"Vzz_1e21_V_per_m2": 0.45, "asymmetry": 0.0, "isotope": "61Ni", "quadrupole_coupling_size_MHz": 1.78, "highest_NQR_line_MHz": 0.888}, "Si": {"Vzz_1e21_V_per_m2": -0.21, "asymmetry": 0.0}}}, "structure": {"origin_choice": 2, "cell": {"a": 3.854, "c": 6.007}, "sites": [["Mg", "2c", 0.25, 0.25, 0.3272], ["Ni", "2a", 0.75, 0.25, 0], ["Si", "2c", 0.25, 0.25, 0.7875]], "relaxed_in": "r²SCAN", "starting_structure": "a calculated one from the Alexandria database"}, "ground_state": {"method": "r²SCAN", "program": "our DFT code", "energy_above_hull_meV_per_atom": 45, "magnetic_order": "none"}, "notes_on_the_results": {"notes": ["At Ni and Si, a coarser mesh of k-points may change the gradient by up to a quarter, or by 0.04 × 10²¹ V/m² where it is small.", "The remaining notes are on the crystal's structure and ground state.", "The crystal lies 45 meV per atom above another structure of this formula, one built by analogy with a form of MgNiGe, in space group Pnma."]}, "run_times": {"this_property": ["Our DFT code, r²SCAN single point with electric field gradients (6 atoms, 4,356 k-points): 9 s on 16 vCPUs (AMD EPYC).", "Our DFT code, r²SCAN single point with electric field gradients (6 atoms, 2,016 k-points): 25 s on 4 vCPUs (Intel Xeon).", "Together these used 4.1 vCPU-minutes."]}}